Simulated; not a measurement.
{"material": "amorphous Sc₀.₉Ta₀.₁O₁.₆ on 4H-SiC", "family": "amorphous insulators on GaN and silicon carbide", "design": {"channel": "4H-SiC", "host": "Sc", "guest": "Ta", "share": 0.1, "nitrogen": 0}, "what": "one periodic stack of partly crystallised Sc₀.₉Ta₀.₁O₁.₆ and 4H-SiC(0001), with two interfaces", "formula": "Sc34Ta4C120H24O73Si120", "method": "Quenched from the melt with the learned potential PET-MAD, and partly relaxed in r²SCAN with the channel's inner planes held. The barriers use this stack's line-up, HSE06 edges for the channel, and dielectric-dependent PBE0 edges for the vibrating glass. The channel is two mirrored halves, whose backs are capped with hydrogen and face each other across a gap.", "check_against_measurements": {"summary": "Barriers for holes were compared with 18 photoemission values from three groups, mostly of simple oxides on GaN. A change of insulator within one group's values was 0.63 eV off, against 1.03 eV for predicting no change, but among the metal oxides alone it was hardly better than predicting no change. Barriers for electrons failed the same check (1.6 eV off, no better than no change), and oxynitrides, the interface's own dipole and the other properties are unchecked.", "properties": {"barrier for holes": {"bar": "missed, with an error in a change of 0.63 eV, where 0.5 was allowed and predicting no change gives 1.03", "least_change_taken_as_resolved": "0.65 eV"}}, "failed": {"barrier for electrons": "an error in a change of 1.63 eV, against a bar of 0.50 and 1.60 for predicting no change"}}, "known_limit": "Against 12 measured cases on GaN and SiC, ten of this method's conduction edges were within about 0.8 eV, as often high as low. MgO's was about 3 eV too low, and that of an oxide of Al and Ti 1.5 eV too high. So a change in the barrier for electrons between insulators was no better than predicting none.", "caveats": ["By our own rule, a cell is partly crystallised if its cations' strongest Bragg peak is over half a perfect crystal's. Glassy ones have 0.15 to 0.4 of it, and some lie between.", "The hybrid's gaps of these glasses can miss those of real films by about 2 eV either way. Silica's is 9.9 eV against a measured 8.9 (Afanas'ev and Stesmans, 2000), and MgO's barriers on GaN are 2.3 eV for holes and 0.1 for electrons, against a measured 1.2 and 2.8 (Supardan and colleagues, 2019)."], "caution": "Some of these results are doubtful; see the notes after them.", "quench_ps": 13.8, "partly_crystallised": true, "strongest_bragg_peak_of_the_cations": 0.505, "barriers_ev": {"electrons": 0.255, "holes": 2.36}, "r2scan_gap_at_one_k_point_ev": 2.713, "largest_force_left_ev_angstrom": 0.051, "structure_from_learned_potential": {"lattice_angstrom": [[9.228, 5.328, 0.0], [-9.228, 5.328, 0.0], [0.0, 0.0, 43.688]], "sites_fractional": [["Si", 0.9991, 0.4974, 0.6287], ["Si", 0.1668, 0.8345, 0.629], ["Si", 0.9994, 0.9989, 0.6268], ["Si", 0.1701, 0.3374, 0.6276], ["Si", 0.3344, 0.6688, 0.6292], ["Si", 0.3356, 0.1668, 0.6276], ["Si", 0.5003, 0.501, 0.629], ["Si", 0.6681, 0.8328, 0.627], ["Si", 0.5004, 0.0006, 0.6269], ["Si", 0.6685, 0.3349, 0.6279], ["Si", 0.8352, 0.6684, 0.6277], ["Si", 0.8325, 0.1641, 0.6272], ["C", 0.1667, 0.6665, 0.6146], ["C", 0.3329, 0.9993, 0.6131], ["C", 0.1682, 0.1682, 0.6139], ["C", 0.3355, 0.5037, 0.6136], ["C", 0.5002, 0.8329, 0.6136], ["C", 0.5012, 0.3346, 0.6137], ["C", 0.6672, 0.6658, 0.6134], ["C", 0.8334, 0.9988, 0.6125], ["C", 0.6672, 0.1677, 0.6131], ["C", 0.835, 0.5009, 0.6137], ["C", 0.0015, 0.8334, 0.6129], ["C", 0.0007, 0.333, 0.6134], ["Si", 0.1667, 0.6666, 0.5705], ["Si", 0.3329, 0.9997, 0.5699], ["Si", 0.167, 0.1671, 0.57], ["Si", 0.3338, 0.5011, 0.5701], ["Si", 0.4996, 0.8328, 0.57], ["Si", 0.5002, 0.3337, 0.5701], ["Si", 0.6666, 0.6662, 0.57], ["Si", 0.8332, 0.9997, 0.5695], ["Si", 0.6667, 0.167, 0.5698], ["Si", 0.8337, 0.5001, 0.5701], ["Si", 0.0003, 0.8331, 0.5698], ["Si", 0.0002, 0.3335, 0.57], ["C", 0.1667, 0.5, 0.5554], ["C", 0.3333, 0.8333, 0.5554], ["C", 0.1667, 1.0, 0.5554], ["C", 0.3333, 0.3333, 0.5554], ["C", 0.5, 0.6667, 0.5554], ["C", 0.5, 0.1667, 0.5554], ["C", 0.6667, 0.5, 0.5554], ["C", 0.8333, 0.8333, 0.5554], ["C", 0.6667, 1.0, 0.5554], ["C", 0.8333, 0.3333, 0.5554], ["C", 0.0, 0.6667, 0.5554], ["C", 0.0, 0.1667, 0.5554], ["Si", 0.1667, 0.5, 0.512], ["Si", 0.3333, 0.8333, 0.512], ["Si", 0.1667, 1.0, 0.512], ["Si", 0.3333, 0.3333, 0.512], ["Si", 0.5, 0.6667, 0.512], ["Si", 0.5, 0.1667, 0.512], ["Si", 0.6667, 0.5, 0.512], ["Si", 0.8333, 0.8333, 0.512], ["Si", 0.6667, 1.0, 0.512], ["Si", 0.8333, 0.3333, 0.512], ["Si", 0.0, 0.6667, 0.512], ["Si", 0.0, 0.1667, 0.512], ["C", 0.1667, 0.6667, 0.4976], ["C", 0.3333, 0.0, 0.4976], ["C", 0.1667, 0.1667, 0.4976], ["C", 0.3333, 0.5, 0.4976], ["C", 0.5, 0.8333, 0.4976], ["C", 0.5, 0.3333, 0.4976], ["C", 0.6667, 0.6667, 0.4976], ["C", 0.8333, 0.0, 0.4976], ["C", 0.6667, 0.1667, 0.4976], ["C", 0.8333, 0.5, 0.4976], ["C", 0.0, 0.8333, 0.4976], ["C", 0.0, 0.3333, 0.4976], ["Si", 0.1667, 0.6667, 0.4544], ["Si", 0.3333, 0.0, 0.4544], ["Si", 0.1667, 0.1667, 0.4544], ["Si", 0.3333, 0.5, 0.4544], ["Si", 0.5, 0.8333, 0.4544], ["Si", 0.5, 0.3333, 0.4544], ["Si", 0.6667, 0.6667, 0.4544], ["Si", 0.8333, 0.0, 0.4544], ["Si", 0.6667, 0.1667, 0.4544], ["Si", 0.8333, 0.5, 0.4544], ["Si", 0.0, 0.8333, 0.4544], ["Si", 0.0, 0.3333, 0.4544], ["C", 1.0, 0.5, 0.4401], ["C", 0.1667, 0.8333, 0.4401], ["C", 0.0, 0.0, 0.4401], ["C", 0.1667, 0.3333, 0.4401], ["C", 0.3333, 0.6667, 0.4401], ["C", 0.3333, 0.1667, 0.4401], ["C", 0.5, 0.5, 0.4401], ["C", 0.6667, 0.8333, 0.4401], ["C", 0.5, 1.0, 0.4401], ["C", 0.6667, 0.3333, 0.4401], ["C", 0.8333, 0.6667, 0.4401], ["C", 0.8333, 0.1667, 0.4401], ["Si", 1.0, 0.5, 0.3967], ["Si", 0.1667, 0.8333, 0.3967], ["Si", 0.0, 0.0, 0.3967], ["Si", 0.1667, 0.3333, 0.3967], ["Si", 0.3333, 0.6667, 0.3967], ["Si", 0.3333, 0.1667, 0.3967], ["Si", 0.5, 0.5, 0.3967], ["Si", 0.6667, 0.8333, 0.3967], ["Si", 0.5, 1.0, 0.3967], ["Si", 0.6667, 0.3333, 0.3967], ["Si", 0.8333, 0.6667, 0.3967], ["Si", 0.8333, 0.1667, 0.3967], ["C", 0.1667, 0.6667, 0.3823], ["C", 0.3333, 0.0, 0.3823], ["C", 0.1667, 0.1667, 0.3823], ["C", 0.3333, 0.5, 0.3823], ["C", 0.5, 0.8333, 0.3823], ["C", 0.5, 0.3333, 0.3823], ["C", 0.6667, 0.6667, 0.3823], ["C", 0.8333, 0.0, 0.3823], ["C", 0.6667, 0.1667, 0.3823], ["C", 0.8333, 0.5, 0.3823], ["C", 0.0, 0.8333, 0.3823], ["C", 0.0, 0.3333, 0.3823], ["H", 0.1667, 0.6667, 0.3578], ["H", 0.3333, 0.0, 0.3578], ["H", 0.1667, 0.1667, 0.3578], ["H", 0.3333, 0.5, 0.3578], ["H", 0.5, 0.8333, 0.3578], ["H", 0.5, 0.3333, 0.3578], ["H", 0.6667, 0.6667, 0.3578], ["H", 0.8333, 0.0, 0.3578], ["H", 0.6667, 0.1667, 0.3578], ["H", 0.8333, 0.5, 0.3578], ["H", 0.0, 0.8333, 0.3578], ["H", 0.0, 0.3333, 0.3578], ["Si", 0.9984, 0.5027, 0.9997], ["Si", 0.1668, 0.833, 0.9988], ["Si", 0.0001, 0.0018, 0.0009], ["Si", 0.167, 0.335, 0.0001], ["Si", 0.332, 0.666, 0.999], ["Si", 0.3316, 0.1655, 0.9999], ["Si", 0.4986, 0.5001, 0.9991], ["Si", 0.6641, 0.8338, 1.0], ["Si", 0.4989, 0.0017, 0.9989], ["Si", 0.6664, 0.3349, 0.9998], ["Si", 0.832, 0.67, 0.9998], ["Si", 0.8313, 0.1669, 0.9998], ["C", 0.1661, 0.6667, 0.0138], ["C", 0.3328, 0.9996, 0.014], ["C", 0.1667, 0.1687, 0.0146], ["C", 0.3323, 0.5011, 0.0142], ["C", 0.4973, 0.8341, 0.0136], ["C", 0.499, 0.3331, 0.0138], ["C", 0.6646, 0.6678, 0.0142], ["C", 0.8319, 0.0007, 0.0144], ["C", 0.6654, 0.1669, 0.0139], ["C", 0.8325, 0.5018, 0.0143], ["C", 0.0012, 0.8351, 0.014], ["C", 0.9986, 0.3345, 0.0136], ["Si", 0.1667, 0.6667, 0.0573], ["Si", 0.3333, 0.9998, 0.0573], ["Si", 0.1669, 0.1672, 0.0577], ["Si", 0.3332, 0.5004, 0.0574], ["Si", 0.4992, 0.8333, 0.0572], ["Si", 0.4999, 0.3334, 0.0572], ["Si", 0.6662, 0.6668, 0.0574], ["Si", 0.833, 0.0, 0.0576], ["Si", 0.6662, 0.1665, 0.0574], ["Si", 0.8332, 0.5003, 0.0575], ["Si", 0.0005, 0.8336, 0.0573], ["Si", 0.9998, 0.3336, 0.0573], ["C", 0.1667, 0.5, 0.0719], ["C", 0.3333, 0.8333, 0.0719], ["C", 0.1667, 1.0, 0.0719], ["C", 0.3333, 0.3333, 0.0719], ["C", 0.5, 0.6667, 0.0719], ["C", 0.5, 0.1667, 0.0719], ["C", 0.6667, 0.5, 0.0719], ["C", 0.8333, 0.8333, 0.0719], ["C", 0.6667, 1.0, 0.0719], ["C", 0.8333, 0.3333, 0.0719], ["C", 0.0, 0.6667, 0.0719], ["C", 0.0, 0.1667, 0.0719], ["Si", 0.1667, 0.5, 0.1153], ["Si", 0.3333, 0.8333, 0.1153], ["Si", 0.1667, 1.0, 0.1153], ["Si", 0.3333, 0.3333, 0.1153], ["Si", 0.5, 0.6667, 0.1153], ["Si", 0.5, 0.1667, 0.1153], ["Si", 0.6667, 0.5, 0.1153], ["Si", 0.8333, 0.8333, 0.1153], ["Si", 0.6667, 1.0, 0.1153], ["Si", 0.8333, 0.3333, 0.1153], ["Si", 0.0, 0.6667, 0.1153], ["Si", 0.0, 0.1667, 0.1153], ["C", 0.1667, 0.6667, 0.1297], ["C", 0.3333, 0.0, 0.1297], ["C", 0.1667, 0.1667, 0.1297], ["C", 0.3333, 0.5, 0.1297], ["C", 0.5, 0.8333, 0.1297], ["C", 0.5, 0.3333, 0.1297], ["C", 0.6667, 0.6667, 0.1297], ["C", 0.8333, 0.0, 0.1297], ["C", 0.6667, 0.1667, 0.1297], ["C", 0.8333, 0.5, 0.1297], ["C", 0.0, 0.8333, 0.1297], ["C", 0.0, 0.3333, 0.1297], ["Si", 0.1667, 0.6667, 0.1729], ["Si", 0.3333, 0.0, 0.1729], ["Si", 0.1667, 0.1667, 0.1729], ["Si", 0.3333, 0.5, 0.1729], ["Si", 0.5, 0.8333, 0.1729], ["Si", 0.5, 0.3333, 0.1729], ["Si", 0.6667, 0.6667, 0.1729], ["Si", 0.8333, 0.0, 0.1729], ["Si", 0.6667, 0.1667, 0.1729], ["Si", 0.8333, 0.5, 0.1729], ["Si", 0.0, 0.8333, 0.1729], ["Si", 0.0, 0.3333, 0.1729], ["C", 1.0, 0.5, 0.1872], ["C", 0.1667, 0.8333, 0.1872], ["C", 0.0, 0.0, 0.1872], ["C", 0.1667, 0.3333, 0.1872], ["C", 0.3333, 0.6667, 0.1872], ["C", 0.3333, 0.1667, 0.1872], ["C", 0.5, 0.5, 0.1872], ["C", 0.6667, 0.8333, 0.1872], ["C", 0.5, 1.0, 0.1872], ["C", 0.6667, 0.3333, 0.1872], ["C", 0.8333, 0.6667, 0.1872], ["C", 0.8333, 0.1667, 0.1872], ["Si", 1.0, 0.5, 0.2305], ["Si", 0.1667, 0.8333, 0.2305], ["Si", 0.0, 0.0, 0.2305], ["Si", 0.1667, 0.3333, 0.2305], ["Si", 0.3333, 0.6667, 0.2305], ["Si", 0.3333, 0.1667, 0.2305], ["Si", 0.5, 0.5, 0.2305], ["Si", 0.6667, 0.8333, 0.2305], ["Si", 0.5, 1.0, 0.2305], ["Si", 0.6667, 0.3333, 0.2305], ["Si", 0.8333, 0.6667, 0.2305], ["Si", 0.8333, 0.1667, 0.2305], ["C", 0.1667, 0.6667, 0.245], ["C", 0.3333, 0.0, 0.245], ["C", 0.1667, 0.1667, 0.245], ["C", 0.3333, 0.5, 0.245], ["C", 0.5, 0.8333, 0.245], ["C", 0.5, 0.3333, 0.245], ["C", 0.6667, 0.6667, 0.245], ["C", 0.8333, 0.0, 0.245], ["C", 0.6667, 0.1667, 0.245], ["C", 0.8333, 0.5, 0.245], ["C", 0.0, 0.8333, 0.245], ["C", 0.0, 0.3333, 0.245], ["H", 0.1667, 0.6667, 0.2695], ["H", 0.3333, 0.0, 0.2695], ["H", 0.1667, 0.1667, 0.2695], ["H", 0.3333, 0.5, 0.2695], ["H", 0.5, 0.8333, 0.2695], ["H", 0.5, 0.3333, 0.2695], ["H", 0.6667, 0.6667, 0.2695], ["H", 0.8333, 0.0, 0.2695], ["H", 0.6667, 0.1667, 0.2695], ["H", 0.8333, 0.5, 0.2695], ["H", 0.0, 0.8333, 0.2695], ["H", 0.0, 0.3333, 0.2695], ["O", 0.167, 0.3351, 0.962], ["Sc", 0.2215, 0.0734, 0.8172], ["O", 0.8626, 0.2561, 0.7281], ["O", 0.8283, 0.8712, 0.8978], ["Sc", 0.5365, 0.8315, 0.8137], ["O", 0.5222, 0.1944, 0.7779], ["O", 0.6742, 0.3364, 0.9622], ["O", 0.9573, 0.5813, 0.7259], ["O", 0.6114, 0.3529, 0.7234], ["O", 0.9775, 0.66, 0.9051], ["O", 0.1607, 0.485, 0.9099], ["Sc", 0.6382, 0.7088, 0.7518], ["O", 0.5022, 0.6713, 0.9065], ["O", 0.3085, 0.2512, 0.7864], ["Ta", 0.1926, 0.6138, 0.8233], ["Sc", 0.3728, 0.4336, 0.8157], ["O", 0.8349, 0.6731, 0.6654], ["O", 0.1633, 0.5024, 0.7214], ["O", 0.4908, 0.501, 0.6663], ["Sc", 0.162, 0.0466, 0.6953], ["O", 0.5479, 0.038, 0.7209], ["O", 0.6747, 0.0119, 0.9106], ["O", 0.0766, 0.3264, 0.7776], ["Sc", 0.3556, 0.5025, 0.9316], ["O", 0.8866, 0.7246, 0.7867], ["O", 0.3397, 0.1586, 0.6654], ["Sc", 0.7757, 0.5165, 0.6983], ["Sc", 0.4448, 0.2921, 0.8746], ["O", 0.7172, 0.8468, 0.7883], ["O", 0.3859, 0.6218, 0.7953], ["Sc", 0.9935, 0.4333, 0.7509], ["O", 0.9415, 0.1798, 0.8525], ["Sc", 0.0486, 0.7728, 0.7551], ["Sc", 0.1408, 0.204, 0.7561], ["O", 0.6734, 0.4951, 0.8969], ["Sc", 0.1522, 0.6666, 0.9288], ["O", 0.1759, 0.8281, 0.9615], ["O", 0.5071, 0.4856, 0.8497], ["Ta", 0.4751, 0.3322, 0.7537], ["Sc", 0.7661, 0.0107, 0.8702], ["O", 0.3336, 0.6643, 0.9606], ["Sc", 0.3188, 0.6753, 0.755], ["O", 0.8298, 0.1672, 0.9617], ["Sc", 0.3246, 0.9999, 0.9306], ["O", 0.6955, 0.827, 0.8442], ["O", 0.427, 0.1375, 0.8368], ["Sc", 0.3453, 0.4958, 0.6952], ["O", 0.5023, 0.0017, 0.6645], ["O", 0.8339, 0.1578, 0.6642], ["O", 0.715, 0.3465, 0.8391], ["Sc", 0.6429, 0.6533, 0.8768], ["O", 0.2547, 0.2415, 0.8471], ["O", 0.9961, 0.9886, 0.6642], ["O", 0.2051, 0.9374, 0.7817], ["Sc", 0.1673, 0.1619, 0.9348], ["Sc", 0.8359, 0.8407, 0.695], ["Sc", 0.8336, 0.984, 0.936], ["O", 0.4884, 0.4963, 0.9624], ["O", 0.4882, 0.8974, 0.774], ["Sc", 0.9908, 0.2766, 0.6916], ["O", 0.5006, 0.0078, 0.9606], ["O", 0.0426, 0.9309, 0.8415], ["O", 0.7326, 0.6568, 0.7207], ["Sc", 0.7957, 0.5185, 0.9344], ["O", 0.3284, 0.8305, 0.9118], ["O", 0.0697, 0.1606, 0.7143], ["Sc", 0.9378, 0.1874, 0.8077], ["O", 0.83, 0.6861, 0.8509], ["Sc", 0.4992, 0.8299, 0.9305], ["O", 0.9992, 0.0116, 0.9633], ["Sc", 0.5408, 0.8663, 0.6934], ["O", 0.9991, 0.0442, 0.7948], ["O", 0.337, 0.6762, 0.6683], ["O", 0.9981, 0.5067, 0.9615], ["Ta", 0.8641, 0.8329, 0.816], ["Sc", 0.3779, 0.9913, 0.7546], ["O", 0.1241, 0.6136, 0.7815], ["O", 0.557, 0.5034, 0.7764], ["O", 0.3416, 0.3731, 0.7327], ["Sc", 0.6534, 0.1845, 0.929], ["O", 0.1656, 0.8342, 0.6668], ["Sc", 0.9961, 0.8459, 0.8849], ["O", 0.6622, 0.846, 0.9624], ["Ta", 0.606, 0.1807, 0.8178], ["O", 0.6689, 0.3381, 0.6658], ["O", 0.0006, 0.1723, 0.9119], ["O", 0.2485, 0.7968, 0.7316], ["Sc", 0.5108, 0.1717, 0.692], ["O", 0.3449, 0.7842, 0.8363], ["O", 0.631, 0.0347, 0.8379], ["O", 0.0338, 0.5797, 0.8457], ["Sc", 0.1401, 0.6649, 0.6936], ["O", 0.7224, 0.9115, 0.7239], ["O", 0.6711, 0.8346, 0.6648], ["Sc", 0.8462, 0.5103, 0.8682], ["O", 0.3164, 0.1492, 0.9626], ["O", 0.3424, 0.1261, 0.7266], ["Sc", 0.7085, 0.0677, 0.7477], ["O", 0.3076, 0.3252, 0.905], ["O", 0.831, 0.3547, 0.9097], ["Sc", 0.9892, 0.3373, 0.9335], ["O", 0.2098, 0.4569, 0.839], ["O", 0.8287, 0.671, 0.963], ["O", 0.4867, 0.1681, 0.9062], ["O", 0.1778, 0.3514, 0.6653], ["O", 0.9965, 0.4912, 0.6668], ["O", 0.7666, 0.1876, 0.789], ["Sc", 0.1423, 0.3067, 0.8739], ["O", 0.0205, 0.8837, 0.7218], ["O", 0.1612, 0.0037, 0.9082], ["O", 0.4626, 0.6812, 0.7244]]}, "structure_after_r2scan": {"lattice_angstrom": [[9.228, 5.328, 0.0], [-9.228, 5.328, 0.0], [0.0, 0.0, 43.688]], "sites_fractional": [["Si", 0.9986, 0.497, 0.6283], ["Si", 0.1672, 0.8342, 0.6286], ["Si", 0.9998, 0.9978, 0.6266], ["Si", 0.1698, 0.3362, 0.6272], ["Si", 0.3347, 0.6679, 0.6289], ["Si", 0.3367, 0.1661, 0.6274], ["Si", 0.5005, 0.5001, 0.6285], ["Si", 0.6689, 0.8325, 0.6269], ["Si", 0.5012, 0.9997, 0.6268], ["Si", 0.6683, 0.3338, 0.6275], ["Si", 0.8349, 0.6674, 0.6273], ["Si", 0.8334, 0.1638, 0.627], ["C", 0.167, 0.6661, 0.6146], ["C", 0.3338, 0.9987, 0.6131], ["C", 0.1686, 0.1672, 0.6139], ["C", 0.3354, 0.5026, 0.6134], ["C", 0.5009, 0.8324, 0.6136], ["C", 0.5013, 0.3339, 0.6135], ["C", 0.6674, 0.6656, 0.6133], ["C", 0.834, 0.9985, 0.6125], ["C", 0.6676, 0.1669, 0.613], ["C", 0.8346, 0.5001, 0.6135], ["C", 0.0016, 0.8327, 0.6128], ["C", 0.0008, 0.3327, 0.6132], ["Si", 0.1667, 0.6665, 0.5704], ["Si", 0.3331, 0.9995, 0.5699], ["Si", 0.1671, 0.1668, 0.57], ["Si", 0.3337, 0.5009, 0.57], ["Si", 0.4998, 0.8327, 0.5699], ["Si", 0.5001, 0.3335, 0.57], ["Si", 0.6666, 0.6662, 0.5699], ["Si", 0.8333, 0.9995, 0.5695], ["Si", 0.6667, 0.1668, 0.5698], ["Si", 0.8335, 0.5, 0.57], ["Si", 0.0003, 0.8329, 0.5698], ["Si", 0.0001, 0.3334, 0.5699], ["C", 0.1667, 0.5, 0.5554], ["C", 0.3333, 0.8333, 0.5554], ["C", 0.1667, 1.0, 0.5554], ["C", 0.3333, 0.3333, 0.5554], ["C", 0.5, 0.6667, 0.5554], ["C", 0.5, 0.1667, 0.5554], ["C", 0.6667, 0.5, 0.5554], ["C", 0.8333, 0.8333, 0.5554], ["C", 0.6667, 1.0, 0.5554], ["C", 0.8333, 0.3333, 0.5554], ["C", 0.0, 0.6667, 0.5554], ["C", 0.0, 0.1667, 0.5554], ["Si", 0.1667, 0.5, 0.512], ["Si", 0.3333, 0.8333, 0.512], ["Si", 0.1667, 1.0, 0.512], ["Si", 0.3333, 0.3333, 0.512], ["Si", 0.5, 0.6667, 0.512], ["Si", 0.5, 0.1667, 0.512], ["Si", 0.6667, 0.5, 0.512], ["Si", 0.8333, 0.8333, 0.512], ["Si", 0.6667, 1.0, 0.512], ["Si", 0.8333, 0.3333, 0.512], ["Si", 0.0, 0.6667, 0.512], ["Si", 0.0, 0.1667, 0.512], ["C", 0.1667, 0.6667, 0.4976], ["C", 0.3333, 0.0, 0.4976], ["C", 0.1667, 0.1667, 0.4976], ["C", 0.3333, 0.5, 0.4976], ["C", 0.5, 0.8333, 0.4976], ["C", 0.5, 0.3333, 0.4976], ["C", 0.6667, 0.6667, 0.4976], ["C", 0.8333, 0.0, 0.4976], ["C", 0.6667, 0.1667, 0.4976], ["C", 0.8333, 0.5, 0.4976], ["C", 0.0, 0.8333, 0.4976], ["C", 0.0, 0.3333, 0.4976], ["Si", 0.1667, 0.6667, 0.4544], ["Si", 0.3333, 0.0, 0.4544], ["Si", 0.1667, 0.1667, 0.4544], ["Si", 0.3333, 0.5, 0.4544], ["Si", 0.5, 0.8333, 0.4544], ["Si", 0.5, 0.3333, 0.4544], ["Si", 0.6667, 0.6667, 0.4544], ["Si", 0.8333, 0.0, 0.4544], ["Si", 0.6667, 0.1667, 0.4544], ["Si", 0.8333, 0.5, 0.4544], ["Si", 0.0, 0.8333, 0.4544], ["Si", 0.0, 0.3333, 0.4544], ["C", 1.0, 0.5, 0.4401], ["C", 0.1667, 0.8333, 0.4401], ["C", 0.0, 0.0, 0.4401], ["C", 0.1667, 0.3333, 0.4401], ["C", 0.3333, 0.6667, 0.4401], ["C", 0.3333, 0.1667, 0.4401], ["C", 0.5, 0.5, 0.4401], ["C", 0.6667, 0.8333, 0.4401], ["C", 0.5, 1.0, 0.4401], ["C", 0.6667, 0.3333, 0.4401], ["C", 0.8333, 0.6667, 0.4401], ["C", 0.8333, 0.1667, 0.4401], ["Si", 1.0, 0.5, 0.3967], ["Si", 0.1667, 0.8333, 0.3967], ["Si", 0.0, 0.0, 0.3967], ["Si", 0.1667, 0.3333, 0.3967], ["Si", 0.3333, 0.6667, 0.3967], ["Si", 0.3333, 0.1667, 0.3967], ["Si", 0.5, 0.5, 0.3967], ["Si", 0.6667, 0.8333, 0.3967], ["Si", 0.5, 1.0, 0.3967], ["Si", 0.6667, 0.3333, 0.3967], ["Si", 0.8333, 0.6667, 0.3967], ["Si", 0.8333, 0.1667, 0.3967], ["C", 0.1667, 0.6667, 0.3823], ["C", 0.3333, 0.0, 0.3823], ["C", 0.1667, 0.1667, 0.3823], ["C", 0.3333, 0.5, 0.3823], ["C", 0.5, 0.8333, 0.3823], ["C", 0.5, 0.3333, 0.3823], ["C", 0.6667, 0.6667, 0.3823], ["C", 0.8333, 0.0, 0.3823], ["C", 0.6667, 0.1667, 0.3823], ["C", 0.8333, 0.5, 0.3823], ["C", 0.0, 0.8333, 0.3823], ["C", 0.0, 0.3333, 0.3823], ["H", 0.1667, 0.6667, 0.3578], ["H", 0.3333, 0.0, 0.3578], ["H", 0.1667, 0.1667, 0.3578], ["H", 0.3333, 0.5, 0.3578], ["H", 0.5, 0.8333, 0.3578], ["H", 0.5, 0.3333, 0.3578], ["H", 0.6667, 0.6667, 0.3578], ["H", 0.8333, 0.0, 0.3578], ["H", 0.6667, 0.1667, 0.3578], ["H", 0.8333, 0.5, 0.3578], ["H", 0.0, 0.8333, 0.3578], ["H", 0.0, 0.3333, 0.3578], ["Si", 0.998, 0.502, 0.9998], ["Si", 0.1661, 0.8319, 0.9988], ["Si", 0.9991, 0.0003, 0.0008], ["Si", 0.1668, 0.3342, 0.0002], ["Si", 0.3315, 0.665, 0.9991], ["Si", 0.3312, 0.1644, 0.0], ["Si", 0.4984, 0.499, 0.9991], ["Si", 0.6638, 0.8327, 1.0], ["Si", 0.4984, 0.001, 0.9991], ["Si", 0.6658, 0.3339, 0.9999], ["Si", 0.8313, 0.6688, 0.9997], ["Si", 0.8307, 0.1659, 0.9998], ["C", 0.1659, 0.6659, 0.0137], ["C", 0.3322, 0.9987, 0.014], ["C", 0.1661, 0.1676, 0.0145], ["C", 0.3323, 0.5003, 0.0141], ["C", 0.4971, 0.8333, 0.0134], ["C", 0.4986, 0.3322, 0.0137], ["C", 0.6643, 0.6669, 0.0141], ["C", 0.8314, 0.9998, 0.0143], ["C", 0.6651, 0.1663, 0.0138], ["C", 0.8321, 0.501, 0.0142], ["C", 0.0005, 0.834, 0.0138], ["C", 0.9984, 0.3338, 0.0134], ["Si", 0.1666, 0.6665, 0.0573], ["Si", 0.3332, 0.9995, 0.0573], ["Si", 0.1668, 0.167, 0.0577], ["Si", 0.3332, 0.5002, 0.0574], ["Si", 0.4991, 0.8331, 0.0572], ["Si", 0.4997, 0.3331, 0.0572], ["Si", 0.666, 0.6666, 0.0573], ["Si", 0.8328, 0.9998, 0.0576], ["Si", 0.6661, 0.1663, 0.0574], ["Si", 0.8331, 0.5002, 0.0574], ["Si", 0.0003, 0.8333, 0.0573], ["Si", 0.9997, 0.3334, 0.0573], ["C", 0.1667, 0.5, 0.0719], ["C", 0.3333, 0.8333, 0.0719], ["C", 0.1667, 1.0, 0.0719], ["C", 0.3333, 0.3333, 0.0719], ["C", 0.5, 0.6667, 0.0719], ["C", 0.5, 0.1667, 0.0719], ["C", 0.6667, 0.5, 0.0719], ["C", 0.8333, 0.8333, 0.0719], ["C", 0.6667, 1.0, 0.0719], ["C", 0.8333, 0.3333, 0.0719], ["C", 0.0, 0.6667, 0.0719], ["C", 0.0, 0.1667, 0.0719], ["Si", 0.1667, 0.5, 0.1153], ["Si", 0.3333, 0.8333, 0.1153], ["Si", 0.1667, 1.0, 0.1153], ["Si", 0.3333, 0.3333, 0.1153], ["Si", 0.5, 0.6667, 0.1153], ["Si", 0.5, 0.1667, 0.1153], ["Si", 0.6667, 0.5, 0.1153], ["Si", 0.8333, 0.8333, 0.1153], ["Si", 0.6667, 1.0, 0.1153], ["Si", 0.8333, 0.3333, 0.1153], ["Si", 0.0, 0.6667, 0.1153], ["Si", 0.0, 0.1667, 0.1153], ["C", 0.1667, 0.6667, 0.1297], ["C", 0.3333, 0.0, 0.1297], ["C", 0.1667, 0.1667, 0.1297], ["C", 0.3333, 0.5, 0.1297], ["C", 0.5, 0.8333, 0.1297], ["C", 0.5, 0.3333, 0.1297], ["C", 0.6667, 0.6667, 0.1297], ["C", 0.8333, 0.0, 0.1297], ["C", 0.6667, 0.1667, 0.1297], ["C", 0.8333, 0.5, 0.1297], ["C", 0.0, 0.8333, 0.1297], ["C", 0.0, 0.3333, 0.1297], ["Si", 0.1667, 0.6667, 0.1729], ["Si", 0.3333, 0.0, 0.1729], ["Si", 0.1667, 0.1667, 0.1729], ["Si", 0.3333, 0.5, 0.1729], ["Si", 0.5, 0.8333, 0.1729], ["Si", 0.5, 0.3333, 0.1729], ["Si", 0.6667, 0.6667, 0.1729], ["Si", 0.8333, 0.0, 0.1729], ["Si", 0.6667, 0.1667, 0.1729], ["Si", 0.8333, 0.5, 0.1729], ["Si", 0.0, 0.8333, 0.1729], ["Si", 0.0, 0.3333, 0.1729], ["C", 1.0, 0.5, 0.1872], ["C", 0.1667, 0.8333, 0.1872], ["C", 0.0, 0.0, 0.1872], ["C", 0.1667, 0.3333, 0.1872], ["C", 0.3333, 0.6667, 0.1872], ["C", 0.3333, 0.1667, 0.1872], ["C", 0.5, 0.5, 0.1872], ["C", 0.6667, 0.8333, 0.1872], ["C", 0.5, 1.0, 0.1872], ["C", 0.6667, 0.3333, 0.1872], ["C", 0.8333, 0.6667, 0.1872], ["C", 0.8333, 0.1667, 0.1872], ["Si", 1.0, 0.5, 0.2305], ["Si", 0.1667, 0.8333, 0.2305], ["Si", 0.0, 0.0, 0.2305], ["Si", 0.1667, 0.3333, 0.2305], ["Si", 0.3333, 0.6667, 0.2305], ["Si", 0.3333, 0.1667, 0.2305], ["Si", 0.5, 0.5, 0.2305], ["Si", 0.6667, 0.8333, 0.2305], ["Si", 0.5, 1.0, 0.2305], ["Si", 0.6667, 0.3333, 0.2305], ["Si", 0.8333, 0.6667, 0.2305], ["Si", 0.8333, 0.1667, 0.2305], ["C", 0.1667, 0.6667, 0.245], ["C", 0.3333, 0.0, 0.245], ["C", 0.1667, 0.1667, 0.245], ["C", 0.3333, 0.5, 0.245], ["C", 0.5, 0.8333, 0.245], ["C", 0.5, 0.3333, 0.245], ["C", 0.6667, 0.6667, 0.245], ["C", 0.8333, 0.0, 0.245], ["C", 0.6667, 0.1667, 0.245], ["C", 0.8333, 0.5, 0.245], ["C", 0.0, 0.8333, 0.245], ["C", 0.0, 0.3333, 0.245], ["H", 0.1667, 0.6667, 0.2695], ["H", 0.3333, 0.0, 0.2695], ["H", 0.1667, 0.1667, 0.2695], ["H", 0.3333, 0.5, 0.2695], ["H", 0.5, 0.8333, 0.2695], ["H", 0.5, 0.3333, 0.2695], ["H", 0.6667, 0.6667, 0.2695], ["H", 0.8333, 0.0, 0.2695], ["H", 0.6667, 0.1667, 0.2695], ["H", 0.8333, 0.5, 0.2695], ["H", 0.0, 0.8333, 0.2695], ["H", 0.0, 0.3333, 0.2695], ["O", 0.167, 0.3349, 0.9619], ["Sc", 0.2254, 0.0685, 0.8179], ["O", 0.8624, 0.2491, 0.7282], ["O", 0.8263, 0.8693, 0.8975], ["Sc", 0.5317, 0.8194, 0.814], ["O", 0.5295, 0.1884, 0.7777], ["O", 0.6738, 0.3349, 0.9622], ["O", 0.9605, 0.5785, 0.7252], ["O", 0.6144, 0.3492, 0.7232], ["O", 0.9743, 0.6567, 0.9048], ["O", 0.1584, 0.4815, 0.9093], ["Sc", 0.6389, 0.7013, 0.7512], ["O", 0.5005, 0.6689, 0.9067], ["O", 0.3084, 0.241, 0.7858], ["Ta", 0.1851, 0.6017, 0.8221], ["Sc", 0.3651, 0.4222, 0.8147], ["O", 0.8358, 0.6712, 0.6651], ["O", 0.1644, 0.4993, 0.7202], ["O", 0.4923, 0.5001, 0.6658], ["Sc", 0.1654, 0.0378, 0.6942], ["O", 0.5536, 0.035, 0.7214], ["O", 0.6723, 0.0091, 0.9109], ["O", 0.0855, 0.3231, 0.7739], ["Sc", 0.3544, 0.5, 0.9322], ["O", 0.8929, 0.7245, 0.7871], ["O", 0.3431, 0.1575, 0.6652], ["Sc", 0.7785, 0.5123, 0.6975], ["Sc", 0.443, 0.2905, 0.8751], ["O", 0.7121, 0.8316, 0.7884], ["O", 0.3758, 0.6094, 0.7954], ["Sc", 0.9943, 0.4283, 0.7498], ["O", 0.9361, 0.1657, 0.8538], ["Sc", 0.0508, 0.7679, 0.7549], ["Sc", 0.1354, 0.1845, 0.756], ["O", 0.6685, 0.4891, 0.896], ["Sc", 0.1503, 0.6648, 0.929], ["O", 0.1752, 0.8264, 0.9614], ["O", 0.4983, 0.4841, 0.8494], ["Ta", 0.4738, 0.3242, 0.753], ["Sc", 0.7564, 0.0022, 0.87], ["O", 0.3321, 0.6618, 0.9605], ["Sc", 0.3181, 0.6667, 0.7542], ["O", 0.8285, 0.1654, 0.9615], ["Sc", 0.3231, 0.9976, 0.931], ["O", 0.6916, 0.8204, 0.8441], ["O", 0.4318, 0.1423, 0.8369], ["Sc", 0.3461, 0.491, 0.6945], ["O", 0.5042, 0.9995, 0.6645], ["O", 0.8362, 0.1578, 0.664], ["O", 0.7229, 0.3416, 0.8389], ["Sc", 0.6385, 0.6487, 0.8767], ["O", 0.2514, 0.2369, 0.847], ["O", 0.9973, 0.987, 0.6641], ["O", 0.208, 0.9348, 0.7815], ["Sc", 0.1669, 0.16, 0.9355], ["Sc", 0.837, 0.837, 0.6946], ["Sc", 0.8325, 0.9823, 0.9361], ["O", 0.4891, 0.4945, 0.9622], ["O", 0.4896, 0.888, 0.7739], ["Sc", 0.9924, 0.2683, 0.6918], ["O", 0.4996, 0.0063, 0.9606], ["O", 0.0427, 0.9277, 0.8414], ["O", 0.736, 0.6528, 0.7202], ["Sc", 0.7918, 0.5154, 0.9345], ["O", 0.3268, 0.8281, 0.9119], ["O", 0.0726, 0.1534, 0.7137], ["Sc", 0.9631, 0.2067, 0.8095], ["O", 0.8277, 0.6823, 0.8508], ["Sc", 0.4977, 0.8272, 0.9311], ["O", 0.9977, 0.0096, 0.9632], ["Sc", 0.5434, 0.865, 0.6937], ["O", 0.9953, 0.0437, 0.7951], ["O", 0.337, 0.6744, 0.668], ["O", 0.9974, 0.5056, 0.9614], ["Ta", 0.8628, 0.8279, 0.8162], ["Sc", 0.382, 0.9851, 0.7547], ["O", 0.121, 0.6089, 0.7806], ["O", 0.5541, 0.4957, 0.7755], ["O", 0.3452, 0.3658, 0.7311], ["Sc", 0.6521, 0.1819, 0.9294], ["O", 0.1663, 0.835, 0.6666], ["Sc", 0.9947, 0.8443, 0.885], ["O", 0.6617, 0.8444, 0.9624], ["Ta", 0.6096, 0.176, 0.818], ["O", 0.6685, 0.3353, 0.6653], ["O", 0.0009, 0.1712, 0.9127], ["O", 0.2523, 0.7926, 0.7313], ["Sc", 0.5147, 0.1683, 0.692], ["O", 0.3391, 0.7664, 0.8367], ["O", 0.6167, 0.0214, 0.8381], ["O", 0.0299, 0.5755, 0.8446], ["Sc", 0.1427, 0.6623, 0.6927], ["O", 0.7242, 0.9067, 0.7243], ["O", 0.6726, 0.8335, 0.6648], ["Sc", 0.8456, 0.5061, 0.8686], ["O", 0.3164, 0.1481, 0.9626], ["O", 0.3457, 0.119, 0.7264], ["Sc", 0.7127, 0.0621, 0.7492], ["O", 0.3056, 0.3226, 0.9049], ["O", 0.8293, 0.3531, 0.9097], ["Sc", 0.9886, 0.3362, 0.9342], ["O", 0.1733, 0.4221, 0.834], ["O", 0.8284, 0.6685, 0.9628], ["O", 0.4857, 0.1665, 0.9063], ["O", 0.1769, 0.3498, 0.665], ["O", 0.9949, 0.4925, 0.6664], ["O", 0.7781, 0.1825, 0.7911], ["Sc", 0.136, 0.2995, 0.8747], ["O", 0.0236, 0.8801, 0.7218], ["O", 0.1598, 0.002, 0.9082], ["O", 0.4636, 0.6759, 0.724]]}, "definitions": "The barrier for holes is the channel's valence edge less the insulator's, and that for electrons is the insulator's conduction edge less the channel's. By our own rule, the glass's valence edge passes over one filled level for every 20 anions, which in oxides usually puts it 0.2 to 0.7 eV under the highest, and with nitrogen can put it further. Its conduction edge passes over up to as many empty levels that are spread over fewer than ten atoms.", "notes_on_the_results": {"caveats": ["Half or more of this design's stacks partly crystallised, so its mean barriers aren't those of a wholly amorphous insulator."]}, "run_times": ["r²SCAN and HSE06 on the channel's crystal (8 atoms): 8 s on 16 vCPUs (Intel Xeon).", "melt, quench and vibrations of the glass with PET-MAD, 6 runs (104 atoms): 927 to 2,133 s each on 4 vCPUs (AMD EPYC, Intel Xeon).", "r²SCAN relaxation of the glass in the DFT code, 6 runs (104 atoms): 109 to 692 s each on 16 vCPUs (AMD EPYC, Intel Xeon).", "levels of the glass in the DFT code, once with HSE06 and twice with dielectric-dependent PBE0, 6 runs (104 atoms): 247 to 506 s each on 16 vCPUs (AMD EPYC, Intel Xeon).", "melt and quench of the insulator on the channel with PET-MAD, 10 runs (279 atoms): 641 to 1,990 s each on 16 vCPUs (AMD EPYC, Intel Xeon).", "r²SCAN relaxation of the stack in the DFT code, 10 runs (375 atoms): 210 to 721 s each on 16 vCPUs (Intel Xeon)."]}